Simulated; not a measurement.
{"formula": "Na4(SeO4)2·3H2O", "space_group": "Fdd2", "property": "electric field gradients and quadrupole couplings", "method": {"name": "r²SCAN", "program": "dft", "known_error": "In our tests on 74 crystals, 83 quadrupole couplings of various elements lay typically 10% from the measured ones, and within 25% four times in five, though small ones can be far off."}, "notes": ["The gradients are for atoms at rest. Vzz is the tensor's principal value of largest size. A coupling is the size of eQVzz/h, for the isotope's tabulated quadrupole moment Q (Stone, IAEA, INDC(NDS)-0833, 2021). A site's number counts its element's sites in the structure's order.", "Our tests had no ²H. Where water or a CH₃, NH₃ or NH₄ group turns, a measured coupling is an average, and can be far smaller.", "The remaining notes are on the crystal's structure and ground state.", "The gap in r²SCAN is typically 20 to 30% too narrow, by our tests."], "caution": "Some of these results are doubtful; see the notes after them.", "values": {"sites": {"Na1": {"Vzz_1e21_V_per_m2": 0.98, "asymmetry": 0.72, "Vzz_axis": "at 81° to its shortest bond (to O)", "isotope": "23Na", "quadrupole_coupling_size_MHz": 2.46, "highest_NQR_line_MHz": 1.33}, "Na2": {"Vzz_1e21_V_per_m2": 0.58, "asymmetry": 0.57, "Vzz_axis": "at 73° to its shortest bond (to O)", "isotope": "23Na", "quadrupole_coupling_size_MHz": 1.46, "highest_NQR_line_MHz": 0.771}, "H1": {"Vzz_1e21_V_per_m2": 3.2, "asymmetry": 0.12, "isotope": "2H", "quadrupole_coupling_size_MHz": 0.221, "highest_NQR_line_MHz": 0.173}, "H2": {"Vzz_1e21_V_per_m2": 3.73, "asymmetry": 0.13, "isotope": "2H", "quadrupole_coupling_size_MHz": 0.257, "highest_NQR_line_MHz": 0.202}, "H3": {"Vzz_1e21_V_per_m2": 3.62, "asymmetry": 0.14, "isotope": "2H", "quadrupole_coupling_size_MHz": 0.25, "highest_NQR_line_MHz": 0.196}, "Se": {"Vzz_1e21_V_per_m2": -1.11, "asymmetry": 0.92}, "O1": {"Vzz_1e21_V_per_m2": -12.1, "asymmetry": 0.88, "isotope": "17O", "quadrupole_coupling_size_MHz": 7.47, "highest_NQR_line_MHz": 2.02}, "O2": {"Vzz_1e21_V_per_m2": 17.2, "asymmetry": 0.1, "isotope": "17O", "quadrupole_coupling_size_MHz": 10.6, "highest_NQR_line_MHz": 3.18}, "O3": {"Vzz_1e21_V_per_m2": 16.8, "asymmetry": 0.06, "isotope": "17O", "quadrupole_coupling_size_MHz": 10.4, "highest_NQR_line_MHz": 3.12}, "O4": {"Vzz_1e21_V_per_m2": 17.1, "asymmetry": 0.07, "isotope": "17O", "quadrupole_coupling_size_MHz": 10.6, "highest_NQR_line_MHz": 3.17}, "O5": {"Vzz_1e21_V_per_m2": -14.1, "asymmetry": 0.8, "isotope": "17O", "quadrupole_coupling_size_MHz": 8.75, "highest_NQR_line_MHz": 2.39}, "O6": {"Vzz_1e21_V_per_m2": 17.2, "asymmetry": 0.07, "isotope": "17O", "quadrupole_coupling_size_MHz": 10.6, "highest_NQR_line_MHz": 3.19}}}, "structure": {"cell": {"a": 8.61, "b": 35.125, "c": 6.745}, "sites": [["Na", "16b", 0.043, 0.2465, 0], ["Na", "16b", 0.0936, 0.3451, 0.8045], ["H", "16b", 0.0242, 0.0213, 0.4328], ["H", "16b", 0.0607, 0.1648, 0.7311], ["H", "16b", 0.0717, 0.1352, 0.8985], ["Se", "16b", 0.0109, 0.0619, 0.0634], ["O", "8a", 0, 0, 0.5228], ["O", "16b", 0.061, 0.3948, 0.5605], ["O", "16b", 0.1044, 0.0537, 0.2734], ["O", "16b", 0.1156, 0.2181, 0.2917], ["O", "16b", 0.1172, 0.3972, 0.0436], ["O", "16b", 0.1127, 0.3067, 0.1309]], "relaxed_in": "r²SCAN", "starting_structure": "a measured one from the Crystallography Open Database"}, "ground_state": {"method": "r²SCAN", "program": "dft", "energy_above_hull_meV_per_atom": 0, "magnetic_order": "none"}, "notes_on_the_results": {"notes": ["Where the asymmetry is near 1, Vzz's sign and axis say little."]}, "run_times": {"this_property": ["r²SCAN single point with electric field gradients (46 atoms, 96 k-points): 29 s on 16 vCPUs (AMD EPYC)."]}}